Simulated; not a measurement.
{"formula": "Na5MnZr2F15", "space_group": "Cmcm", "property": "effective masses", "method": {"name": "r²SCAN+U without spin–orbit coupling or phonons, as the bare bands' conductivity masses, averaged over each edge's carriers at 300 K", "program": "The DFT code and BoltzTraP2 26.3.1"}, "notes": ["A carrier's mass is the harmonic mean over directions.", "The distance to the next band is the least at one k-point, among the states within 0.1 eV of the edge.", "The moments are held in their order, which a real crystal may have lost at 300 K. Another order, even of nearly the same energy, can halve or double a heavy mass.", "Values are capped at 50 mₑ. A heavier mass is only rough, and the interpolation's noise can make it far too light.", "These masses can depend strongly on the U, and with the same U two codes differed by a quarter in one of our tests. Real carriers in such a crystal may hop as small polarons, which are left out.", "Coordinates of k are in the reciprocal axes of the conventional cell.", "The remaining notes are on the crystal's structure and ground state.", "In our tests on five chlorides and bromides, the gap in r²SCAN with a U was up to 1.5 eV too narrow. We have tested no fluoride, whose gap may be several eV too narrow.", "r²SCAN+U can choose the wrong magnetic order, or give one to a crystal that really has none."], "caution": "Some of these results are doubtful; see the notes after them.", "structure": {"cell": {"a": 21.013, "b": 7.667, "c": 7.437}, "sites": [["Na", "4a", 0, 0, 0], ["Na", "8e", 0.2601, 0, 0], ["Na", "8g", 0.1231, 0.2542, 0.25], ["Mn", "4b", 0, 0.5, 0], ["Zr", "8g", 0.1355, 0.7823, 0.25], ["F", "4c", 0, 0.388, 0.25], ["F", "8g", 0.0724, 0.9938, 0.25], ["F", "8g", 0.1614, 0.5241, 0.25], ["F", "8g", 0.1951, 0.9919, 0.25], ["F", "16h", 0.0659, 0.2944, 0.5624], ["F", "16h", 0.1841, 0.2386, 0.5132]], "relaxed_in": "r²SCAN+U (U = 1.7 eV on Mn)", "starting_structure": "a measured one from the Crystallography Open Database"}, "values": {"electron_mass_mₑ": 10, "electron_masses_by_direction_mₑ": {"along c": 7.3, "along a": 13, "along b": 14}, "electron_density_of_states_mass_mₑ": 7.1, "effective_density_of_conduction_states_at_300_K_per_cm3": 4.7e+20, "conduction_bottom_at": "zone-boundary point k = (1, 0, 0)", "distance_to_the_next_conduction_band_of_its_spin_eV": 0.0, "hole_mass_mₑ": 21, "hole_masses_by_direction_mₑ": {"along c": 7.2, "along b": "over 50", "along a": "over 50"}, "hole_density_of_states_mass_mₑ": 13, "effective_density_of_valence_states_at_300_K_per_cm3": 1.2e+21, "valence_top_at": "zone-boundary point k = (1, 0, 0.5)", "distance_to_the_next_valence_band_of_its_spin_eV": 0.5}, "ground_state": {"method": "r²SCAN+U", "program": "dft", "energy_above_hull_meV_per_atom": 5, "magnetic_order": "antiferromagnetic"}, "notes_on_the_results": {"notes": ["Holes, whose edge lies at the zone-boundary point k = (1, 0, 0.5): 7.17 mₑ along c, 2700 along b and 7200 along a, with a harmonic mean of 21.4. Their density-of-states mass, with all bands and valleys, is 13.2 mₑ. At the edge's own wavevector, the next band of its spin lies 0.57 eV lower. Among the states within 0.1 eV of the edge, that vertical distance falls to about 0.50 eV."], "on_the_method": {"known_error": "We have no test on magnets or on bands as narrow as its electrons' and holes', whose masses depend strongly on the functional and the U, and whose real carriers often hop as small polarons."}}, "run_times": {"this_property": ["r²SCAN+U single point with band energies, 5 runs (46 atoms, 75 k-points, spin-polarised): from 40 s (bands at 15 k-points) to 4.4 min (bands at 320 k-points) on 16 vCPUs (AMD EPYC), summing to 13 min.", "BoltzTraP2, band interpolation and Boltzmann transport (46 atoms, 20 bands, 222 irreducible k-points): 5 s on 4 vCPUs (AMD EPYC).", "Together these used 3.5 vCPU-hours."]}}